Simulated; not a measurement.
{"formula": "Cs4AmF10", "space_group": "C2/m", "property": "band gap", "method": {"name": "HSE06, without phonons or spin–orbit coupling", "program": "our DFT code", "known_error": "We have no test on such magnets, and in our tests on four magnetic dioxides of actinides HSE06 missed the measured gap by 0.3 eV on average."}, "notes": ["With americium this gap may depend on the code: in our one test, of its diiodide, VASP's was 0.4 eV narrower than our DFT code's.", "Spin–orbit coupling, which is left out, splits a partly filled f shell, and may change this gap markedly.", "Coordinates of k are in the reciprocal axes of the conventional cell.", "The remaining notes are on the crystal's structure and ground state.", "Nearly all the compounds of Am from which the hull is built are copies of like elements' compounds, so a missing competing phase is likelier than usual.", "A partly filled 5f shell has several states in r²SCAN, and a calculation can end in one that is up to 0.1 eV per atom above the lowest, with another gap and another ranking of the magnetic orders. An order of the 5f electrons can distort a crystal far more here than it really does: in our tests it strained a cubic one by 3.5%. In our tests against measurement, r²SCAN bound trivalent americium too weakly, by about 0.8 eV for each Am atom, and tetravalent by 0.4. So it can make americium divalent where it really isn't.", "r²SCAN puts the filled 5f levels of americium too high and the empty ones too low, so the real gap may be much wider than r²SCAN's, as it was by 1.5 to 2 eV in our tests of three dioxides.", "r²SCAN can choose the wrong magnetic order, or give one to a crystal that really has none."], "caution": "The crystal's structure or ground state is in some doubt; see the notes after the results.", "structure": {"cell": {"a": 14.577, "b": 6.276, "c": 10.172, "beta": 132.96}, "sites": [["Cs", "4i", 0.2272, 0, 0.8456], ["Cs", "4i", 0.3894, 0, 0.5893], ["Am", "2a", 0, 0, 0], ["F", "4h", 0, 0.1592, 0.5], ["F", "8j", 0.0672, 0.1988, 0.9053], ["F", "8j", 0.1536, 0.1977, 0.2267]], "relaxed_in": "r²SCAN", "starting_structure": "a guess, made by putting other elements into another crystal's structure, with its cell estimated from like compounds, by learned potentials and a fit to DFT's volumes"}, "values": {"band_gap_eV": 2.48, "gap_type": "direct", "valence_top_at": "zone-boundary point k = (1, 0, −0.5)", "conduction_bottom_at": "zone-boundary point k = (1, 0, −0.5)", "least_direct_gap_eV": 2.48, "band_gap_with_spin_orbit_eV": null}, "ground_state": {"method": "r²SCAN", "program": "our DFT code", "energy_above_hull_meV_per_atom": 21, "band_gap_eV": 1.02, "band_gap_with_spin_orbit_eV": 0.97, "magnetic_order": "ferromagnetic", "kind_of_order_is_decided_in_this_method": false}, "notes_on_the_results": {"notes": ["Both edges belong to the majority spin.", "HSE06 with spin–orbit coupling isn't set up here for magnets. The change that the coupling makes in r²SCAN would leave a gap of 2.43 eV, but what it does to this partly filled shell there needn't hold in HSE06.", "The remaining notes are on the crystal's structure and ground state.", "The crystal's relaxation began in space group I4/m with 15 atoms in the primitive cell, and didn't keep that symmetry.", "The ground state's moments on americium are the spins alone, without the orbital moments that spin–orbit coupling brings. The real moments on americium, and their order, may be quite different, or they may vanish.", "The magnetic order is undecided, since the lowest states are too close to rank with confidence."]}, "run_times": {"this_property": ["Our DFT code, HSE06 single point with band energies, 2 runs (15 atoms, 24 k-points, bands at 3 k-points, spin-polarised): 7.9 to 14 min each on 16 vCPUs (Intel Xeon).", "Our DFT code, PBEsol+U single point, 2 runs (15 atoms, 12 k-points, spin-polarised): 22 to 24 s each on 4 vCPUs (Intel Xeon).", "Our DFT code, PBEsol+U search for the lowest filling of the orbitals (15 atoms, 12 k-points, spin-polarised, light settings): 99 s on 4 vCPUs (Intel Xeon).", "Together these used 6.0 vCPU-hours."]}}